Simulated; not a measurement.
{"fragment": "SiHCl", "formula": "SiHCl", "face": "hexagonal MoSi₂(10-11)", "about": "Part of a network of reactions for the thermal atomic layer deposition of MoSi2 on itself. The slab was cut from the crystal at rev-vdW-DF2's lattice (a = 4.612, c = 6.600 Å), and is 6.8 Å thick, with its lowest 45% of atoms held and Si outermost. In rev-vdW-DF2 it had the lowest surface energy, by only 0.7%, of 24 endings of 6 low-index faces that aren't polar, each in its smallest cell, at chemical potentials midway between those of the film's equilibria with its two neighbouring solids. In rev-vdW-DF2's tests of this slab with Cl, CO and an adatom, a finer k-mesh than the energies' moved an energy of adsorption by up to 0.02 eV (1.5%), a wider cell (where the site was the same) by 0.02 eV (1.3%), and more held layers by 0.03 eV (2.0%), where the percentages are of those energies' mean size. The solid MoSi2 of a cycle's reactions is the usual form, against which this one's static energy is +0.028 eV an atom in rev-vdW-DF2. The film is taken to be this form of the crystal, though it may grow in another, or be amorphous.", "method": "Plane-wave PAW DFT. rev-vdW-DF2 made the structures and vibrations, from starts that learned potentials proposed, and r²SCAN+rVV10, optB88-vdW and RPBE are single points on those structures. optB88-vdW is close kin to rev-vdW-DF2, so their agreement shows little, and RPBE has no dispersion, so it binds large fragments too weakly. A star marks what is adsorbed. Each fragment is alone in its cell on a clean face, where a film that grows is crowded and rough. Energies are electronic, with no zero-point energy unless they say so. The slab is Mo18Si42, with its lowest 27 atoms held, in a cell of 1.07 nm² by 22.5 Å, with a dipole correction. Its k-mesh is 2×2 shifted for structures and 3×3 for energies, which are extrapolated from a Gaussian smearing of 0.2 eV. Each energy had a search for lower electronic states. rev-vdW-DF2's also tested for a magnet, and the other methods have spin only where it found one. Free molecules and solids were relaxed in rev-vdW-DF2 too, in cells and meshes of their own, and each method has one cutoff for them and the slab. Atoms count as bonded within 1.22 times the sum of their covalent radii plus 0.1 Å, and hollows of different stacking aren't told apart. Wavenumbers are with the slab held still, so by the reduced mass the stretch of a bond to one of its atoms is too low, by up to about half where that atom is much the lighter.", "search": "The learned potential PET-MAD relaxed 40 starts, which were made by docking it at random sites. It then tried 16 changes to the lowest. Another learned potential relaxed 96 more starts. DFT relaxed 5 of the proposed structures.", "known_errors": ["Against 9 binding energies of H, O and small molecules on Ru, Rh and Ir, derived from measurements, the mean absolute error was 0.33 eV (29% of the mean size) in rev-vdW-DF2, 0.49 (43%) in r²SCAN+rVV10, 0.33 (29%) in optB88-vdW and 0.29 (25%) in RPBE. In rev-vdW-DF2, all of them were too strong. RPBE's error is mostly that of NH₃ and two alkanes, which it binds too weakly or not at all. In rev-vdW-DF2, 7 differences between them of over 0.2 eV (0.61 on average) were 25% off, and 100% had the right sign. So rev-vdW-DF2 missed our pass mark (0.2 eV and 25%, with differences under 50% off and 85% right in sign). Trends between faces are barely tested. No measured case had a halogen, a precursor or a large ligand, or was on Mo or a compound.", "A random 75 early fragments were searched again, about three times as hard and from another seed. In rev-vdW-DF2 that found a state over 0.1 eV lower (3% of a mean formation energy) in 6 of them, by at most 0.8 eV. The larger ones among them had had about 50 to 65 starts on PET-MAD, where later ones have 112."], "first_starts_that_became_something_else_on_PET-MAD": {"SiH* + Cl*": 2, "SiCl* + H*": 2, "Cl* + H* + Si*": 2}, "formation_energy_eV": {"reaction": "SiH4(g) + HCl(g) → SiHCl* + 2 H2(g)", "rev-vdW-DF2": -1.7, "r²SCAN+rVV10": -1.75, "optB88-vdW": -1.68, "RPBE": -1.06, "range": "0.69 eV, 45% of their mean size (0.07 eV without RPBE)", "signs": "agree"}, "in_rev-vdW-DF2": {"bonded": "Si to 1 Mo and 1 Si", "bonds_to_the_slab_Å": {"Si1–Si(s)": [2.42], "Si1–Mo(s)": [2.5]}, "own_bonds_Å": {"Si1–H2": 1.5, "Si1–Cl3": 2.1}, "bader_charge_e": -0.06, "bader_charges_e": {"Si1": 1.31, "H2": -0.63, "Cl3": -0.75}, "work_function_eV": {"clean": 5.07, "with_it": 5.16}, "d_band_centre_of_the_bonded_atoms_when_clean_eV": -0.1, "largest_move_of_a_slab_atom_Å": 0.45, "wavenumbers_cm-1": "38 72 129 212 286 481 540 768 2123", "poses_and_their_eV_above_it_on_the_structures_mesh": [["Si to 1 Mo and 1 Si", 0.0], ["Si to 1 Mo and 1 Si", 0.02], ["Si to 2 Mo and 2 Si; H to 1 Mo", 0.07], ["Si to 1 Mo and 1 Si", 0.28], ["Si to 1 Mo and 2 Si", 0.34]], "structure_Å": "Si1 0.00 0.00 1.20; H2 -0.43 0.94 2.28; Cl3 0.95 -1.51 2.32; Mo(s) 0.53 0.51 -1.18; Si(s) -1.94 -0.98 0.12"}, "run_times": ["a search for a fragment's poses with the learned potential PET-MAD (63 atoms): 124 s on 16 vCPUs (AMD EPYC).", "relaxations with a learned potential, and not DFT (63 atoms): 12 s on one shared H100.", "rev-vdW-DF2 relaxation of a slab, 6 runs (60 to 63 atoms): 35 to 81 s each on 16 vCPUs (AMD EPYC, Intel Xeon).", "rev-vdW-DF2 single point on a slab, with a search for lower electronic states, 3 runs (60 to 63 atoms): 17 to 202 s each on 16 vCPUs (AMD EPYC, Intel Xeon).", "r²SCAN+rVV10 single point on a slab, with a search for lower electronic states, 2 runs (60 to 63 atoms): 61 to 67 s each on 16 vCPUs (AMD EPYC).", "optB88-vdW single point on a slab, with a search for lower electronic states, 2 runs (60 to 63 atoms): 40 to 101 s each on 16 vCPUs (Intel Xeon).", "RPBE single point on a slab, with a search for lower electronic states, 2 runs (60 to 63 atoms): 20 to 34 s each on 16 vCPUs (AMD EPYC, Intel Xeon).", "rev-vdW-DF2 force constants of an adsorbate by finite differences in the DFT code (63 atoms): 295 s on 16 vCPUs (Intel Xeon)."]}